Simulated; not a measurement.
{"formula": "Sr2NF", "space_group": "Fd-3m", "property": "surface energy and band edges", "of": {"face": "(2 1 0)", "termination": "N (out of Sr2N2F2), with Sr at 0.13 Å, Sr2NF2 (out of Sr2N2F2) at 1.19 Å and Sr at 1.32 Å beneath it as cut"}, "method": {"name": "r²SCAN on a slab, with HSE06 for the band edges that are marked so", "program": "dft", "known_error": "In our tests on ten faces, ionisation energies were on average 0.4 eV off in HSE06 and 0.8 in r²SCAN, and up to 1.1 and 1.7 too low (MgO), and seven faces' affinities 0.3 and 0.4 eV off on average, and up to 0.9 and 1.2; the surface energy is untested."}, "notes": ["Those differ slightly, which adds to the error of any difference between the runs, and can by itself fail a check.", "The band edges are the crystal's own, and leave out the face's states in the gap.", "The cut isn't flat, but goes round some atoms.", "The cut breaks 14.2 Sr–F (2.76 Å) and 7.9 Sr–N (2.57 Å) bonds per nm², for the two new faces together.", "The slab is bare and stoichiometric. A learned potential (PET-OMat) chose its cut and starting positions, from which r²SCAN relaxed it, with its middle held. A reconstruction may have been missed.", "The remaining notes are on the crystal's structure and ground state.", "The gap in r²SCAN is typically 20 to 30% too narrow, by our tests."], "values": {"surface_energy_J_per_m2": 0.89, "ionisation_energy_eV": 3.01, "electron_affinity_eV": 1.27, "ionisation_energy_hse06_eV": 3.37, "electron_affinity_hse06_eV": 0.92, "gap_at_face_eV": 0.36, "filled_surface_states_above_valence_top_eV": 0.49, "empty_surface_states_below_conduction_bottom_eV": 0.9, "tensile_surface_stress_averaged_over_directions_N_per_m": 0.1, "outer_atoms_move_out_from_slab_middle_A": {"N": -0.21}}, "structure": {"origin_choice": 2, "cell": {"a": 10.644}, "sites": [["Sr", "32e", 0.2411, 0.2411, 0.2411], ["N", "16c", 0, 0, 0], ["F", "16d", 0.5, 0.5, 0.5]], "relaxed_in": "r²SCAN", "starting_structure": "a calculated one from the Open Quantum Materials Database", "slab": {"atoms": 128, "thickness_A": 19.0, "surface_cell": {"a": 10.64, "b": 13.04, "gamma": 114.1}}}, "ground_state": {"method": "r²SCAN", "program": "dft", "energy_above_hull_meV_per_atom": 0, "magnetic_order": "none"}, "notes_on_the_results": {"notes": ["Another cut of this face gives 0.84 J/m²."]}, "run_times": {"this_property": ["The learned potential PET-OMat, first guess at the structure, which DFT may not use (16 atoms): 10 s on 4 vCPUs (AMD EPYC).", "The learned potential PET-OMat, screening and relaxations of candidate slabs, 4 runs (at most 128 atoms): from 45 s to 2.2 min (both of those: 1 face) on 16 vCPUs, summing to 6.6 min.", "r²SCAN relaxation in a fixed cell, 6 runs (cell with vacuum): from 15 s (32 atoms, 9 k-points, 4 steps) to 3.5 min (128 atoms, 9 k-points, 4 steps) on 16 vCPUs (AMD EPYC), summing to 9.3 min.", "r²SCAN single point, 9 runs: from 12 s (16 atoms, 45 k-points) to 44 s (48 atoms, 9 k-points, cell with vacuum) on 4 vCPUs (AMD EPYC), summing to 3.3 min.", "r²SCAN single point, 15 runs: from 32 s (80 atoms, 4 k-points, cell with vacuum) to 13 min (96 atoms, 40 k-points, cell with vacuum) on 16 vCPUs (AMD EPYC), summing to 40 min.", "r²SCAN single point (192 atoms, 20 k-points, cell with vacuum): 14 min on 32 vCPUs (AMD EPYC).", "r²SCAN single point with band energies, 3 runs (9 k-points, bands at 10 k-points, cell with vacuum): from 26 s (48 atoms) to 5.7 min (128 atoms) on 16 vCPUs (AMD EPYC), summing to 11 min.", "r²SCAN single point with band energies (16 atoms, 3×3×3 k-mesh, bands at 1 k-point): 7 s on 4 vCPUs (AMD EPYC).", "HSE06 single point with band energies (16 atoms, 3×3×3 k-mesh, bands at 2 k-points): 25 s on 16 vCPUs (AMD EPYC).", "HSE06 single point (32 atoms, 4 k-points, cell with vacuum): 4.1 min on 16 vCPUs (AMD EPYC).", "HSE06 single point, 2 runs (80 atoms, 4 k-points, cell with vacuum): 94 min to 1.7 h each on 32 vCPUs (AMD EPYC).", "r²SCAN single point, 2 runs (96 atoms, cell with vacuum): 5.8 min (6 k-points) and 45 min (40 k-points) on 16 vCPUs (AMD EPYC).", "Together these used 144 vCPU-hours.", "These runs were for 7 cuts of its faces together."]}}